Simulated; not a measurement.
{"formula": "Sr3Ir4Ga2", "space_group": "C2/m", "property": "electric field gradients and quadrupole couplings", "method": {"name": "r²SCAN", "program": "dft", "known_error": "These runs use's own PAW data, which differ from the ground state's."}, "notes": ["The gradients are for atoms at rest. Vzz is the tensor's principal value of largest size. A coupling is the size of eQVzz/h, for the isotope's tabulated quadrupole moment Q (Stone, IAEA, INDC(NDS)-0833, 2021). A site's number counts its element's sites in the structure's order.", "Spin–orbit coupling is left out, which can move the gradients at and beside Ir. In our tests it moved some heavy elements' by next to nothing, and Bi's in Bi₂Se₃ by over half."], "caution": "Some of these results are doubtful; see the notes after them.", "values": {"sites": {"Sr1": {"Vzz_1e21_V_per_m2": -12.2, "asymmetry": 0.08, "isotope": "87Sr", "quadrupole_coupling_size_MHz": 90.2, "highest_NQR_line_MHz": 15.0}, "Sr2": {"Vzz_1e21_V_per_m2": -11.0, "asymmetry": 0.46, "isotope": "87Sr", "quadrupole_coupling_size_MHz": 81.2, "highest_NQR_line_MHz": 13.3}, "Ir1": {"Vzz_1e21_V_per_m2": -24.7, "asymmetry": 0.22, "Vzz_axis": "towards a neighbouring Ir", "isotope": "191Ir", "quadrupole_coupling_size_MHz": 488, "highest_NQR_line_MHz": 246}, "Ir2": {"Vzz_1e21_V_per_m2": 13.1, "asymmetry": 0.3, "Vzz_axis": "at 80° to its shortest bond (to Ir)", "isotope": "191Ir", "quadrupole_coupling_size_MHz": 258, "highest_NQR_line_MHz": 131}, "Ga": {"Vzz_1e21_V_per_m2": 14.8, "asymmetry": 0.26, "isotope": "69Ga", "quadrupole_coupling_size_MHz": 61.1, "highest_NQR_line_MHz": 30.9}}}, "structure": {"cell": {"a": 11.288, "b": 4.283, "c": 8.642, "beta": 101.94}, "sites": [["Sr", "2a", 0, 0, 0], ["Sr", "4i", 0.3685, 0, 0.627], ["Ir", "4i", 0.0779, 0, 0.6279], ["Ir", "4i", 0.2455, 0, 0.9262], ["Ga", "4i", 0.3386, 0, 0.2328]], "relaxed_in": "r²SCAN", "starting_structure": "a calculated one from the Alexandria database"}, "ground_state": {"method": "r²SCAN", "program": "dft", "energy_above_hull_meV_per_atom": 58, "magnetic_order": "none"}, "notes_on_the_results": {"notes": ["By Löwdin's projections in the DFT code, Ir1's d orbitals hold 8.07 electrons, and dxy + dx²−y² − (dxz + dyz)/2 − dz² is +0.30, with z along the axis of Vzz; Ir2's d orbitals hold 8.04 electrons, and dxy + dx²−y² − (dxz + dyz)/2 − dz² is −0.41, with z along the axis of Vzz. These counts move charge from anions to cations, so they compare only between sites with like neighbours, and to about 0.03 electron. A positive imbalance makes Vzz more positive, but uneven p orbitals, which aren't counted, often outweigh it.", "The gradient at Ir1 and Ir2 is less sure than the known error says.", "At Sr1, Sr2 and Ga, a coarser mesh of k-points may change the gradient by up to a quarter, or by 0.04 × 10²¹ V/m² where it is small."]}, "run_times": {"this_property": ["r²SCAN single point with electric field gradients (9 atoms, 1,920 k-points): 1.7 min on 16 vCPUs (Intel Xeon).", "r²SCAN single point with electric field gradients on a coarser k-mesh as a check (9 atoms, 960 k-points): 74 s on 4 vCPUs (Intel Xeon).", "r²SCAN single point (9 atoms, 480 k-points): 18 s on 16 vCPUs (AMD EPYC).", "Together these used 37 vCPU-minutes."]}}